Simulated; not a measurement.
{"formula": "MgNH", "space_group": "P6/m", "property": "band gap", "method": {"name": "HSE06, without phonons or spin–orbit coupling, but for the values that name the coupling", "program": "dft", "known_error": "In our tests on 150 semiconductors to which it gave 1 to 4 eV, HSE06 missed the measured gap by 0.3 eV on average, and was up to about 1 eV too narrow in ionic ones."}, "notes": ["The remaining notes are on the crystal's structure and ground state.", "A real form can lie above another if it is made at high pressure or temperature. DFT can also misrank two forms, as r²SCAN puts rutile above anatase, and hcp Co above bcc."], "caution": "The crystal's structure or ground state is in some doubt; see the notes after the results.", "values": {"band_gap_eV": 3.51, "gap_type": "indirect", "valence_top_at": "K", "conduction_bottom_at": "Γ", "least_direct_gap_eV": 3.54, "least_direct_gap_at": "Γ", "band_gap_with_spin_orbit_eV": 3.51}, "structure": {"cell": {"a": 11.551, "c": 3.683}, "sites": [["Mg", "6j", 0.0709, 0.4269, 0], ["Mg", "6k", 0.1342, 0.7181, 0.5], ["N", "6j", 0.1376, 0.632, 0], ["N", "6k", 0.0756, 0.3459, 0.5], ["H", "6j", 0.2377, 0.6649, 0], ["H", "6k", 0.0571, 0.2493, 0.5]], "relaxed_in": "r²SCAN", "starting_structure": "a measured one from the Crystallography Open Database"}, "ground_state": {"method": "r²SCAN", "program": "dft", "energy_above_hull_meV_per_atom": 6, "band_gap_eV": 2.75, "magnetic_order": "none"}, "notes_on_the_results": {"notes": ["Spin–orbit coupling doesn't change the gap in r²SCAN on this structure, and so is taken not to change HSE06's.", "The remaining notes are on the crystal's structure and ground state.", "The crystal lies 6 meV per atom above another structure of this formula, one from our own calculations in space group Pnma."]}, "run_times": {"this_property": ["HSE06 single point with band energies (36 atoms, 24 k-points, bands at 4 k-points): 38 s on 16 vCPUs (AMD EPYC).", "r²SCAN+SOC single point with band energies (36 atoms, 24 k-points, with a search for the band edges over many further k-points): 13 s on 16 vCPUs (AMD EPYC).", "Together these used 14 vCPU-minutes.", "Of these, the runs added for a study of the band edges with spin–orbit coupling (methods run: r²SCAN+SOC) used 3.5 vCPU-minutes.", "A calculation may also rest on runs that weren't added for it."]}}